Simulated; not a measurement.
{"formula": "C9H9Br3", "space_group": "P-1", "property": "electric field gradients and quadrupole couplings", "method": {"name": "r²SCAN+rVV10", "program": "dft", "known_error": "In our tests on 74 crystals, 83 quadrupole couplings of various elements lay typically 10% from the measured ones, and within 25% four times in five, though small ones can be far off."}, "notes": ["The gradients are for atoms at rest. Vzz is the tensor's principal value of largest size. A coupling is the size of eQVzz/h, for the isotope's tabulated quadrupole moment Q (Stone, IAEA, INDC(NDS)-0833, 2021). A site's number counts its element's sites in the structure's order.", "Our tests had no ²H. Where water or a CH₃, NH₃ or NH₄ group turns, a measured coupling is an average, and can be far smaller.", "The remaining notes are on the crystal's structure and ground state.", "In a crystal of molecules, the gap in r²SCAN+rVV10 was typically 35 to 45% narrower than by G₀W₀ in our tests."], "caution": "Some of these results are doubtful; see the notes after them.", "values": {"sites": {"C1": {"Vzz_1e21_V_per_m2": 1.28, "asymmetry": 0.46}, "C2": {"Vzz_1e21_V_per_m2": 2.17, "asymmetry": 0.2}, "C3": {"Vzz_1e21_V_per_m2": 3.25, "asymmetry": 0.79}, "C4": {"Vzz_1e21_V_per_m2": 3.17, "asymmetry": 0.82}, "C5": {"Vzz_1e21_V_per_m2": 2.19, "asymmetry": 0.21}, "C6": {"Vzz_1e21_V_per_m2": 2.14, "asymmetry": 0.2}, "C7": {"Vzz_1e21_V_per_m2": 1.28, "asymmetry": 0.54}, "C8": {"Vzz_1e21_V_per_m2": 3.28, "asymmetry": 0.78}, "C9": {"Vzz_1e21_V_per_m2": 1.26, "asymmetry": 0.59}, "H1": {"Vzz_1e21_V_per_m2": 2.78, "asymmetry": 0.04, "isotope": "2H", "quadrupole_coupling_size_MHz": 0.192, "highest_NQR_line_MHz": 0.146}, "H2": {"Vzz_1e21_V_per_m2": 2.78, "asymmetry": 0.03, "isotope": "2H", "quadrupole_coupling_size_MHz": 0.192, "highest_NQR_line_MHz": 0.145}, "H3": {"Vzz_1e21_V_per_m2": 2.76, "asymmetry": 0.04, "isotope": "2H", "quadrupole_coupling_size_MHz": 0.191, "highest_NQR_line_MHz": 0.145}, "H4": {"Vzz_1e21_V_per_m2": 2.82, "asymmetry": 0.04, "isotope": "2H", "quadrupole_coupling_size_MHz": 0.195, "highest_NQR_line_MHz": 0.148}, "H5": {"Vzz_1e21_V_per_m2": 2.83, "asymmetry": 0.05, "isotope": "2H", "quadrupole_coupling_size_MHz": 0.195, "highest_NQR_line_MHz": 0.149}, "H6": {"Vzz_1e21_V_per_m2": 2.82, "asymmetry": 0.05, "isotope": "2H", "quadrupole_coupling_size_MHz": 0.195, "highest_NQR_line_MHz": 0.149}, "H7": {"Vzz_1e21_V_per_m2": 2.77, "asymmetry": 0.03, "isotope": "2H", "quadrupole_coupling_size_MHz": 0.191, "highest_NQR_line_MHz": 0.145}, "H8": {"Vzz_1e21_V_per_m2": 2.77, "asymmetry": 0.04, "isotope": "2H", "quadrupole_coupling_size_MHz": 0.191, "highest_NQR_line_MHz": 0.145}, "H9": {"Vzz_1e21_V_per_m2": 2.78, "asymmetry": 0.04, "isotope": "2H", "quadrupole_coupling_size_MHz": 0.192, "highest_NQR_line_MHz": 0.146}, "Br1": {"Vzz_1e21_V_per_m2": 74.6, "asymmetry": 0.12, "Vzz_axis": "towards a neighbouring C", "isotope": "79Br", "quadrupole_coupling_size_MHz": 557, "highest_NQR_line_MHz": 279}, "Br2": {"Vzz_1e21_V_per_m2": 73.9, "asymmetry": 0.15, "Vzz_axis": "towards a neighbouring C", "isotope": "79Br", "quadrupole_coupling_size_MHz": 551, "highest_NQR_line_MHz": 277}, "Br3": {"Vzz_1e21_V_per_m2": 73.9, "asymmetry": 0.14, "Vzz_axis": "towards a neighbouring C", "isotope": "79Br", "quadrupole_coupling_size_MHz": 552, "highest_NQR_line_MHz": 277}}}, "structure": {"cell": {"a": 7.471, "b": 8.992, "c": 9.052, "alpha": 120.19, "beta": 107.86, "gamma": 93.05}, "sites": [["C", "2i", 0.2177, 0.2109, 0.1246], ["C", "2i", 0.2343, 0.3308, 0.3199], ["C", "2i", 0.2413, 0.2733, 0.4384], ["C", "2i", 0.2437, 0.5121, 0.3957], ["C", "2i", 0.2529, 0.3821, 0.6205], ["C", "2i", 0.2605, 0.6327, 0.5768], ["C", "2i", 0.2549, 0.3073, 0.7357], ["C", "2i", 0.2631, 0.5604, 0.683], ["C", "2i", 0.2763, 0.8268, 0.6569], ["H", "2i", 0.0946, 0.2205, 0.0296], ["H", "2i", 0.1555, 0.8651, 0.6995], ["H", "2i", 0.1214, 0.2039, 0.6707], ["H", "2i", 0.1984, 0.073, 0.0833], ["H", "2i", 0.2683, 0.4088, 0.8743], ["H", "2i", 0.2777, 0.8622, 0.5589], ["H", "2i", 0.3471, 0.2502, 0.1075], ["H", "2i", 0.4095, 0.9061, 0.7813], ["H", "2i", 0.3757, 0.245, 0.7469], ["Br", "2i", 0.2313, 0.5935, 0.2353], ["Br", "2i", 0.2359, 0.0298, 0.3524], ["Br", "2i", 0.2833, 0.7223, 0.9309]], "relaxed_in": "r²SCAN+rVV10", "starting_structure": "a measured one from the Crystallography Open Database"}, "ground_state": {"method": "r²SCAN+rVV10", "program": "dft", "energy_above_hull_meV_per_atom": 117, "magnetic_order": "none"}, "notes_on_the_results": {"notes": ["By Löwdin's projections, Br1's p orbital along the axis of Vzz holds 1.21 electrons, and the two across it 1.93 each on average; Br2's p orbital along the axis of Vzz holds 1.21 electrons, and the two across it 1.93 each on average; Br3's p orbital along the axis of Vzz holds 1.22 electrons, and the two across it 1.93 each on average. These counts move charge from anions to cations, so they compare only between sites with like neighbours, and to about 0.03 electron. In our tests such counts followed large changes of a gradient, but not always those of about 10%.", "Where the asymmetry is near 1, Vzz's sign and axis say little."]}, "run_times": {"this_property": ["r²SCAN+rVV10 single point with electric field gradients (42 atoms, 80 k-points): 18 s on 16 vCPUs (AMD EPYC).", "r²SCAN+rVV10 single point (42 atoms, 80 k-points): 24 s on 16 vCPUs (AMD EPYC).", "Together these used 11 vCPU-minutes."]}}